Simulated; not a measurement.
{"material": "Al0.67Sc0.33N with Ga on 16.7% of the cation sites, as a (0001) film at 0% biaxial strain", "series": ["Al0.67Sc0.33N with 8 X on cation sites, in a cell of 48 formula units, as a film at 0% strain: the element X changes", "Al0.67Sc0.33N with n Ga on cation sites, in a cell of 48 formula units, as a film at 0% strain: the number n changes", "Al0.67Sc0.33N with 8 Ga on cation sites, in a cell of 48 formula units, as a film: the strain changes"], "method": "Plane-wave PAW DFT in our DFT code, with static nuclei, in a neutral periodic cell of 48 formula units, Al24Sc16Ga8N48. Structures were searched with the learned potential PET-MAD, which also proposed the steps, and relaxed on r²SCAN+rVV10's forces at the k-point (¼, ¼, ¼). Values in r²SCAN, PBEsol and LDA are each relaxed again in that functional, on its own lattice, and HSE06's are single points on the r²SCAN+rVV10 structures. Energies, gaps and charges are taken on four k-points that include Γ, after a search for lower electronic states, which also tries spin in the main method, and in the others if the gap is narrow. A gap is between the last filled and the first empty level there, a defect's included. The smooth cutoff is centred at 570 eV, or 510 eV in HSE06. The film is a bulk cell with no surfaces, whose plane is held at this strain from the same composition's stress-free wurtzite phase (positive is tensile). Its height is free. The cations are in one fixed quasi-random arrangement. Coordinations are Hoppe's effective ones, with their weighted bond lengths. The dopants' and vacancies' sites aren't searched again in the reversed state, so it can differ in energy. Uniform reversal is a climbing elastic band on which the columns of atoms along c are held in step. The atoms are otherwise free. A barrier is its top over the starting state. That top wasn't tested for a second unstable direction, so a lower way may lie beside it. The polarisation is half the charge that a reversal moves along c, by Berry phases. Those phases, and the images' and the reversed state's energies, are at (¼, ¼, ¼). The steepest slope is the field along c at which the band's own path would run downhill throughout. Nothing is relaxed in a field, so it only estimates the intrinsic coercive field. Real films switch by nuclei and moving walls, at lower fields. The free path holds no atoms, and its barrier depends on the cell's size. It was searched with PET-MAD, on which its way between the saddles rests. The other methods have only the saddle that is highest in the main one.", "known_errors": ["The checks against measurements give mean differences, for r²SCAN+rVV10 unless another method is named. Our marks were set beforehand. A value's is in brackets, and changes between compositions or stresses have to be within 50% of their size, with 80% going the right way.", "The polarisation, against the remanent one of AlScN, AlBN, AlYN, AlGdN, GaScN and ZnMgO films: 7% off on 15 values (mark 10%); the changes are 37% off; 6 of 6 go the right way. This met our marks.", "The steepest slope of a uniform reversal's energy against its polarisation, in stress-free cells, against alloy films' coercive fields: 4.0 times as large on 9 values (mark 50%). This missed our marks. In clamped AlScN it's 6 times. Films switch by nuclei and moving walls.", "That slope's relative changes, against those of coercive fields: the changes are 39% off; 12 of 14 go the right way. This met our marks.", "Barriers have no measured values. Other dopants weren't checked, nor the effects of vacancies.", "VASP's r²SCAN+rVV10 differs by 1% on 6 barriers (of 228 meV per formula unit on average).", "In undoped crystals, on 24 barriers (of 409 meV per formula unit on average), the differences from the RPA are 3% for r²SCAN+rVV10, 4% for r²SCAN, 8% for PBEsol, 4% for LDA and 2% for HSE06.", "The free path is searched twice, the second time harder, and the lower sound one is kept. ", "Our DFT code warns that the Berry phases' mesh is coarse, but 2×2×4 k-points changed 7 polarisations by 0.2% at most.", "Another quasi-random arrangement of the dopants changed 12 uniform barriers by 4% on average, and 19 meV per formula unit at most."], "starting_state": {"r²SCAN+rVV10": {"a_A": 3.27, "c_A": 5.049, "c_over_a": 1.544, "mean_u": 0.3924, "least_and_most_buckling_of_a_column_A": [0.36, 0.65], "volume_per_cation_site_A3": 23.37, "by_element": {"Al": {"coordination": 4.0, "bond_A": 1.905, "bader_charge_e": 2.49}, "Sc": {"coordination": 4.0, "bond_A": 2.075, "bader_charge_e": 1.88}, "Ga": {"coordination": 4.0, "bond_A": 1.964, "bader_charge_e": 1.64}, "N": {"coordination": 3.8, "bond_A": 1.956, "bader_charge_e": -2.15}}, "mean_stress_in_the_plane_GPa": 0.0}, "gap_eV": {"r²SCAN+rVV10": 3.7, "HSE06": 4.58}}, "uniform_reversal": {"by the layered hexagonal structure": {"motion": "Each buckled layer flattens, and buckles the other way.", "barrier_meV_per_formula_unit": {"r²SCAN+rVV10": 266.5, "r²SCAN": 276.8, "PBEsol": 230.5, "LDA": 226.5, "HSE06": 268.1}, "polarisation_uC_per_cm2": {"r²SCAN+rVV10": 112.7, "r²SCAN": 113.3, "PBEsol": 111.8, "LDA": 112.5}, "steepest_slope_as_a_field_there_and_back_MV_per_cm": {"r²SCAN+rVV10": [23.6, 23.6], "r²SCAN": [23.8, 23.9], "PBEsol": [20.8, 20.8], "LDA": [21.1, 21.1]}, "reversed_state's_energy_meV_per_formula_unit": {"r²SCAN+rVV10": 2.0, "r²SCAN": 1.9, "PBEsol": 1.9, "LDA": 2.1}, "r²SCAN+rVV10": {"anions'_mean_travel_against_the_cations_A": 1.089, "effective_charge_of_an_anion_over_that_travel_e": -3.02, "images": {"charge_switched_uC_per_cm2": [0.0, 7.3, 17.8, 32.4, 53.5, 82.1, 113.2, 144.1, 172.5, 193.6, 208.1, 218.3, 225.4], "energy_meV_per_formula_unit": [0.0, 11.2, 43.8, 93.6, 162.7, 235.7, 266.1, 236.0, 163.4, 94.8, 45.2, 13.1, 2.0], "largest_force_left_eV_per_A": 0.03}}, "top": {"r²SCAN+rVV10": {"a_A": 3.27, "c_A": 4.573, "c_over_a": 1.398, "mean_u": 0.5006, "least_and_most_buckling_of_a_column_A": [-0.01, 0.0], "volume_per_cation_site_A3": 21.17, "by_element": {"Al": {"coordination": 3.4, "bond_A": 1.851, "bader_charge_e": 2.51}, "Sc": {"coordination": 4.3, "bond_A": 2.047, "bader_charge_e": 1.86}, "Ga": {"coordination": 3.3, "bond_A": 1.882, "bader_charge_e": 1.69}, "N": {"coordination": 3.5, "bond_A": 1.908, "bader_charge_e": -2.16}}, "mean_stress_in_the_plane_GPa": -24.3}, "gap_eV": {"r²SCAN+rVV10": 1.94, "HSE06": 2.72}}}}, "lowest_free_path_found": {"search": "PET-MAD relaxed 10 paths, towards 1 reversed state. The one that was kept, by its r²SCAN+rVV10 top, began as the route by the layered hexagonal structure, taken by single columns. It has 19 high summits in PET-MAD, of which r²SCAN+rVV10 refined 1.", "barrier_meV_per_formula_unit": {"r²SCAN+rVV10": 72.5, "r²SCAN": 70.1, "PBEsol": 68.5, "LDA": 70.7, "HSE06": 69.1}, "r²SCAN+rVV10": {"barrier_eV_per_cell": 3.48, "barrier_over_the_lowest_uniform_one": 0.27, "columns_at_the_top": {"under a fifth of the way": 9, "on their way": 1, "over four fifths of the way": 14}}, "top": {"r²SCAN+rVV10": {"a_A": 3.27, "c_A": 5.081, "c_over_a": 1.554, "mean_u": 0.5158, "least_and_most_buckling_of_a_column_A": [-0.67, 0.64], "volume_per_cation_site_A3": 23.52, "by_element": {"Al": {"coordination": 3.9, "bond_A": 1.894, "bader_charge_e": 2.5}, "Sc": {"coordination": 4.0, "bond_A": 2.072, "bader_charge_e": 1.89}, "Ga": {"coordination": 3.9, "bond_A": 1.953, "bader_charge_e": 1.64}, "N": {"coordination": 3.7, "bond_A": 1.945, "bader_charge_e": -2.15}}, "mean_stress_in_the_plane_GPa": -1.9}, "gap_eV": {"r²SCAN+rVV10": 3.34, "HSE06": 4.13}}}, "changes": {"from": "Al0.67Sc0.33N with Ga on 16.7% of the cation sites, stress-free", "the barrier to uniform reversal by the layered hexagonal structure, in meV per formula unit": {"r²SCAN+rVV10": 145.9, "r²SCAN": 145.2, "PBEsol": 140.7, "LDA": 143.0, "HSE06": 146.6, "methods_agree_on_the_sign": "yes"}, "the barrier on the lowest free path found, in meV per formula unit": {"r²SCAN+rVV10": 2.3, "r²SCAN": 2.2, "PBEsol": 2.1, "LDA": 2.6, "HSE06": 2.4, "methods_agree_on_the_sign": "yes"}, "the polarisation that reverses by the layered hexagonal structure, in μC/cm²": {"r²SCAN+rVV10": -0.1, "r²SCAN": -0.1, "PBEsol": -0.1, "LDA": -0.1, "methods_agree_on_the_sign": "too close to tell"}}, "r²SCAN+rVV10_structure_at_the_top_by_the_layered_hexagonal_structure": {"cell_A": [[9.809, 0.0, 0.0], [0.0, 11.327, 0.0], [0.0, 0.0, 9.145]], "fractional_positions": {"Al": "0.0008 0.0147 0.9708; 0.1620 0.2490 0.9738; 0.9982 0.1619 0.2272; 0.9949 0.0063 0.4742; 0.9924 0.1689 0.7188; 0.1626 0.9268 0.2263; 0.9893 0.4985 0.4732; 0.9950 0.6692 0.7206; 0.1602 0.9225 0.7183; 0.3326 0.1648 0.2215; 0.5003 0.4066 0.2321; 0.5057 0.2468 0.4756; 0.3342 0.4970 0.9737; 0.5019 0.7407 0.9704; 0.5041 0.9189 0.2248; 0.5086 0.7492 0.4762; 0.5077 0.9144 0.7209; 0.8346 0.2467 0.9775; 0.6667 0.1616 0.2258; 0.8301 0.2474 0.4693; 0.6723 0.1622 0.7227; 0.8378 0.9257 0.2204; 0.6714 0.4979 0.4705; 0.8385 0.9230 0.7240", "Sc": "0.1638 0.4103 0.2244; 0.9989 0.4956 0.9664; 0.1655 0.7573 0.9714; 0.1570 0.7541 0.4724; 0.3348 0.9960 0.9728; 0.5020 0.2515 0.9771; 0.3388 0.9997 0.4720; 0.3276 0.1681 0.7232; 0.5098 0.4164 0.7213; 0.3363 0.6667 0.2243; 0.3334 0.4929 0.4753; 0.3343 0.6706 0.7222; 0.6685 0.9985 0.9725; 0.8295 0.4100 0.2257; 0.8321 0.7570 0.9698; 0.6697 0.6664 0.2265", "Ga": "0.1592 0.2479 0.4719; 0.1582 0.4155 0.7196; 0.9987 0.6758 0.2190; 0.6722 0.9994 0.4735; 0.8352 0.4116 0.7195; 0.6655 0.4979 0.9783; 0.8304 0.7543 0.4726; 0.6777 0.6701 0.7209", "N": "0.9994 0.0034 0.2261; 0.1643 0.2320 0.2180; 0.9924 0.1669 0.4744; 0.1474 0.4135 0.4659; 0.9998 0.0073 0.7194; 0.1480 0.2530 0.7287; 0.9977 0.1743 0.9721; 0.1786 0.4101 0.9801; 0.9957 0.5136 0.2210; 0.1607 0.7639 0.2236; 0.9853 0.6586 0.4868; 0.1541 0.9295 0.4713; 0.9961 0.5030 0.7206; 0.1535 0.7601 0.7201; 0.9997 0.6663 0.9539; 0.1528 0.9303 0.9739; 0.3372 0.0000 0.2251; 0.5001 0.2430 0.2263; 0.3352 0.1792 0.4747; 0.5148 0.4070 0.4789; 0.3355 0.9860 0.7209; 0.5131 0.2402 0.7254; 0.3222 0.1705 0.9707; 0.4977 0.4256 0.9740; 0.3439 0.4892 0.2315; 0.5021 0.7617 0.2275; 0.3427 0.6730 0.4745; 0.5148 0.9095 0.4767; 0.3244 0.4934 0.7183; 0.5147 0.7532 0.7196; 0.3412 0.6584 0.9724; 0.5021 0.8979 0.9697; 0.6676 0.9988 0.2208; 0.8330 0.2329 0.2299; 0.6669 0.1651 0.4705; 0.8326 0.4107 0.4680; 0.6707 0.9997 0.7259; 0.8302 0.2463 0.7172; 0.6779 0.1704 0.9781; 0.8221 0.4059 0.9778; 0.6535 0.4906 0.2396; 0.8412 0.7657 0.2182; 0.6681 0.6638 0.4680; 0.8385 0.9201 0.4753; 0.6828 0.5076 0.7096; 0.8375 0.7602 0.7250; 0.6602 0.6601 0.9794; 0.8494 0.9301 0.9699"}}, "run_times": ["one route's r²SCAN+rVV10 relaxations and elastic bands in our DFT code, with starts and steps from PET-MAD (96 atoms): 649 s on 8 vCPUs (Intel Xeon).", "a search for paths with PET-MAD, and its r²SCAN+rVV10 saddles in our DFT code, 2 runs (96 atoms): 2,363 to 5,819 s each on 16 vCPUs (Intel Xeon).", "r²SCAN+rVV10 single points in our DFT code, with a search for lower electronic states and Bader charges (96 atoms): 806 s on 8 vCPUs (Intel Xeon).", "the phases, bands and saddle relaxed again in r²SCAN, in our DFT code, with steps from PET-MAD (96 atoms): 608 s on 8 vCPUs (Intel Xeon).", "r²SCAN single points in our DFT code, with a search for lower electronic states (96 atoms): 301 s on 8 vCPUs (AMD EPYC).", "the phases, bands and saddle relaxed again in PBEsol, in our DFT code, with steps from PET-MAD (96 atoms): 427 s on 8 vCPUs (Intel Xeon).", "PBEsol single points in our DFT code, with a search for lower electronic states (96 atoms): 103 s on 8 vCPUs (Intel Xeon).", "the phases, bands and saddle relaxed again in LDA, in our DFT code, with steps from PET-MAD (96 atoms): 709 s on 8 vCPUs (Intel Xeon).", "LDA single points in our DFT code, with a search for lower electronic states (96 atoms): 162 s on 8 vCPUs (Intel Xeon).", "HSE06 single points in our DFT code, with a search for lower electronic states (96 atoms): 1,041 s on 16 vCPUs (Intel Xeon).", "r²SCAN+rVV10 single points in our DFT code, with a search for lower electronic states and Berry phases (96 atoms): 607 s on 8 vCPUs (Intel Xeon).", "r²SCAN single points in our DFT code, with a search for lower electronic states and Berry phases (96 atoms): 1,225 s on 8 vCPUs (Intel Xeon).", "PBEsol single points in our DFT code, with a search for lower electronic states and Berry phases (96 atoms): 338 s on 8 vCPUs (Intel Xeon).", "LDA single points in our DFT code, with a search for lower electronic states and Berry phases (96 atoms): 166 s on 8 vCPUs (Intel Xeon)."]}